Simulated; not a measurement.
{"material": "β-Al₁.₂₅Ga₀.₇₅O₃/β-Al₁.₅In₀.₅O₃ on β-Ga₂O₃(010)", "family": "junctions of β-Ga₂O₃'s alloys", "design": {"substrate": "beta-Ga2O3", "face": "010", "first": "beta-Al1.25Ga0.75O3", "second": "beta-Al1.5In0.5O3"}, "junction": "β-Al₁.₂₅Ga₀.₇₅O₃/β-Al₁.₅In₀.₅O₃ on β-Ga₂O₃(010)", "structure": "β-gallia", "substrate": "β-Ga₂O₃", "face": "(010)", "method": {"program": "dft", "version": "0.2.0 for most permittivities and relaxations of superlattices", "settings": "PAW at 520 eV. Each layer is relaxed in r²SCAN as a strained bulk crystal. Its band edges are those of a dielectric-dependent hybrid, which is PBE0 with its share of exact exchange set once to the inverse of the layer's electronic permittivity in r²SCAN. r²SCAN adds the shifts from a finer k-mesh and from spin–orbit coupling. The potentials at the atoms of an r²SCAN superlattice line up the two layers, whose middles are held while the interfaces relax, and the barriers are the mean of its two interfaces'."}, "check_against_measurements": {"summary": "The barrier for electrons was compared with 10 measured junctions of β-(Al,Ga)₂O₃ on β-Ga₂O₃ (Bhuiyan et al., 2020, 2021 and 2023; Wakabayashi et al., 2018), each a valence offset from photoemission plus measured gaps, with up to 52% Al, which was rounded to eighths. Its mean error was 0.07 eV in a value and 0.12 eV in a change between two junctions, but nine of the ten come from one laboratory and are uncertain by 0.15 to 0.2 eV, and four are on (100), which isn't offered here since its calculated value depends by up to 0.2 eV on where the alloy's cell is cut. The barrier for holes, on which the type of alignment rests, failed its check, and the face's effect, alloys with In or more Al, other substrates and the gaps are unchecked.", "properties": {"barrier for electrons": {"bar": "met", "least_change_taken_as_resolved": "0.2 eV"}}, "failed": {"barrier for holes": "an error in a change of 0.133 eV, against a bar of 0.06 and 0.125 for predicting no change"}}, "warnings": "An alloy is one small ordered cell, the interfaces are undoped, and the atoms don't vibrate. Whether a layer could be grown, or would relax its strain, separate or take another structure, is untested.", "definitions": "The barrier for electrons is the second layer's conduction edge less the first's, and that for holes is the first's valence edge less the second's. Of the four methods, the last is the result, and the only one that the check against measurements speaks of. The substrate only sets the lattice in the plane. Strain is positive under tension, against a lattice that in an alloy is interpolated linearly between calculated ones.", "barriers_from_the_first_layer_into_the_second_eV": {"r²SCAN": {"electrons": -0.404, "holes": 0.157}, "HSE06": {"electrons": -0.47, "holes": 0.146}, "dielectric-dependent hybrid": {"electrons": -0.469, "holes": 0.179}, "that hybrid with spin–orbit coupling": {"electrons": -0.469, "holes": 0.18}}, "calculated_alignment": "staggered (type II)", "layers": [{"material": "β-Al₁.₂₅Ga₀.₇₅O₃", "is_an_ordered_model_of_an_alloy": true, "strains_along_the_cell_vectors_in_the_plane_percent": [2.09, 2.33], "principal_strains_in_the_plane_percent": [2.06, 2.43], "strain_along_the_growth_percent": -1.56, "mean_bonds_A": {"Al–O": 1.946, "Al–O in tetrahedra": 1.797, "Ga–O in tetrahedra": 1.852}, "electronic_permittivity_r2scan": 3.28, "share_of_exact_exchange": 0.305, "orbitals_of_the_edges_r2scan": {"valence": {"O 2p": 0.98, "Al 3p": 0.006, "Ga 4p": 0.006}, "conduction": {"O 2s": 0.295, "O 2p": 0.07, "Al 3s": 0.232, "Al 3p": 0.006, "Ga 4s": 0.376, "Ga 4p": 0.022}}, "gap_eV": {"r²SCAN": 3.914, "HSE06": 5.047, "dielectric-dependent hybrid": 6.367, "that hybrid with spin–orbit coupling": 6.367}, "structure_before_relaxing_A": {"symbols": ["O", "O", "O", "O", "O", "O", "O", "O", "O", "O", "O", "O", "Al", "Al", "Al", "Al", "Al", "Ga", "Ga", "Ga"], "cell": [[5.809, 0.0, 0.0], [-2.925066, 11.899769, 0.0], [0.0, 0.0, 2.918885]], "positions": [[0.156354, 1.963462, 0.0], [2.764431, 2.05866, 0.0], [0.04208, 5.902285, 0.0], [2.841854, 5.997484, 0.0], [0.119503, 9.841109, 0.0], [2.72758, 9.936307, 0.0], [4.304387, 0.047599, 1.459442], [1.582036, 3.891225, 1.459442], [4.190113, 3.986423, 1.459442], [-1.306179, 7.913346, 1.459442], [1.301898, 8.008545, 1.459442], [-1.420453, 11.85217, 1.459442], [2.990452, 4.045922, 0.0], [-0.106518, 7.853848, 0.0], [1.356015, 1.903963, 1.459442], [1.527919, 9.995806, 1.459442], [4.354899, 1.070979, 0.0], [-1.470965, 10.82879, 0.0], [-0.008432, 4.878905, 1.459442], [2.892366, 7.020864, 1.459442]]}, "structure_after_relaxing_A": {"symbols": ["O", "O", "O", "O", "O", "O", "O", "O", "O", "O", "O", "O", "Al", "Al", "Al", "Al", "Al", "Ga", "Ga", "Ga"], "cell": [[5.809, 0.0, 0.0], [-2.925066, 11.899769, 0.0], [0.0, 0.0, 2.911936]], "positions": [[0.163925, 1.878439, 0.0], [2.797499, 2.056325, 0.0], [0.053176, 5.965688, 0.0], [2.836162, 5.921722, 0.0], [0.130848, 9.830662, 0.0], [2.664833, 9.999186, 0.0], [4.303023, 0.070143, 1.455968], [1.584389, 3.829642, 1.455968], [4.149592, 4.006646, 1.455968], [-1.25969, 7.895209, 1.455968], [1.298085, 8.052184, 1.455968], [-1.403967, 11.906521, 1.455968], [2.960225, 4.025649, 0.0], [-0.058758, 7.851049, 0.0], [1.377301, 1.873881, 1.455968], [1.480697, 10.052212, 1.455968], [4.361417, 1.082642, 0.0], [-1.487827, 10.809181, 0.0], [-0.015688, 4.853231, 1.455968], [2.904098, 7.037479, 1.455968]]}}, {"material": "β-Al₁.₅In₀.₅O₃", "is_an_ordered_model_of_an_alloy": true, "strains_along_the_cell_vectors_in_the_plane_percent": [0.64, -0.24], "principal_strains_in_the_plane_percent": [-0.8, 0.88], "strain_along_the_growth_percent": 0.58, "mean_bonds_A": {"In–O": 2.139, "Al–O": 1.971, "Al–O in tetrahedra": 1.776}, "electronic_permittivity_r2scan": 3.22, "share_of_exact_exchange": 0.311, "orbitals_of_the_edges_r2scan": {"valence": {"O 2p": 0.969, "Al 3p": 0.02}, "conduction": {"O 2s": 0.283, "O 2p": 0.092, "In 5s": 0.316, "In 5p": 0.021, "Al 3s": 0.28, "Al 3p": 0.008}}, "gap_eV": {"r²SCAN": 3.667, "HSE06": 4.723, "dielectric-dependent hybrid": 6.077, "that hybrid with spin–orbit coupling": 6.079}, "structure_before_relaxing_A": {"symbols": ["O", "O", "O", "O", "O", "O", "O", "O", "O", "O", "O", "O", "In", "In", "Al", "Al", "Al", "Al", "Al", "Al"], "cell": [[5.809, 0.0, 0.0], [-2.925066, 11.899769, 0.0], [0.0, 0.0, 3.034343]], "positions": [[0.156354, 1.963462, 0.0], [2.764431, 2.05866, 0.0], [0.04208, 5.902285, 0.0], [2.841854, 5.997484, 0.0], [0.119503, 9.841109, 0.0], [2.72758, 9.936307, 0.0], [4.304387, 0.047599, 1.517172], [1.582036, 3.891225, 1.517172], [4.190113, 3.986423, 1.517172], [-1.306179, 7.913346, 1.517172], [1.301898, 8.008545, 1.517172], [-1.420453, 11.85217, 1.517172], [2.990452, 4.045922, 0.0], [-0.106518, 7.853848, 0.0], [1.356015, 1.903963, 1.517172], [1.527919, 9.995806, 1.517172], [4.354899, 1.070979, 0.0], [-1.470965, 10.82879, 0.0], [-0.008432, 4.878905, 1.517172], [2.892366, 7.020864, 1.517172]]}, "structure_after_relaxing_A": {"symbols": ["O", "O", "O", "O", "O", "O", "O", "O", "O", "O", "O", "O", "In", "In", "Al", "Al", "Al", "Al", "Al", "Al"], "cell": [[5.809, 0.0, 0.0], [-2.925066, 11.899769, 0.0], [0.0, 0.0, 3.052527]], "positions": [[0.15338, 1.749455, 0.0], [2.728299, 1.857822, 0.0], [0.085904, 5.69569, 0.0], [2.79803, 6.204079, 0.0], [0.155635, 10.041948, 0.0], [2.730554, 10.150314, 0.0], [4.316944, 0.107835, 1.526264], [1.409403, 3.697843, 1.526264], [4.307347, 3.949836, 1.526264], [-1.423413, 7.949934, 1.526264], [1.474531, 8.201926, 1.526264], [-1.433009, 11.791934, 1.526264], [2.915668, 4.030594, 0.0], [-0.031733, 7.869175, 0.0], [1.305074, 1.728429, 1.526264], [1.57886, 10.17134, 1.526264], [4.338338, 1.009316, 0.0], [-1.454404, 10.890453, 0.0], [0.005141, 4.781101, 1.526264], [2.878793, 7.118669, 1.526264]]}}], "superlattice": {"thicknesses_A": {"β-Al₁.₂₅Ga₀.₇₅O₃": 10.2, "β-Al₁.₅In₀.₅O₃": 10.7}, "atoms_held": [2, 5, 9, 12, 16, 19, 22, 25, 29, 32, 36, 39, 44, 47, 50, 53, 58, 61, 64, 67, 71, 74, 78, 81, 85, 88, 93, 96, 100, 103, 107, 110, 113, 116, 121, 124, 127, 130, 135, 138], "structure_before_relaxing_A": {"symbols": ["O", "O", "O", "O", "O", "O", "O", "O", "O", "O", "O", "O", "O", "O", "O", "O", "O", "O", "O", "O", "O", "O", "O", "O", "O", "O", "O", "O", "O", "O", "O", "O", "O", "O", "O", "O", "O", "O", "O", "O", "O", "O", "Al", "Al", "Al", "Al", "Al", "Al", "Al", "Al", "Al", "Al", "Al", "Al", "Al", "Al", "Al", "Al", "Al", "Al", "Ga", "Ga", "Ga", "Ga", "Ga", "Ga", "Ga", "Ga", "Ga", "Ga", "O", "O", "O", "O", "O", "O", "O", "O", "O", "O", "O", "O", "O", "O", "O", "O", "O", "O", "O", "O", "O", "O", "O", "O", "O", "O", "O", "O", "O", "O", "O", "O", "O", "O", "O", "O", "O", "O", "O", "O", "O", "O", "In", "In", "In", "In", "In", "In", "In", "Al", "Al", "Al", "Al", "Al", "Al", "Al", "Al", "Al", "Al", "Al", "Al", "Al", "Al", "Al", "Al", "Al", "Al", "Al", "Al", "Al"], "cell": [[5.809, 0.0, 0.0], [-2.925066, 11.899769, 0.0], [0.0, 0.0, 20.87562]], "positions": [[0.163925, 1.878439, 0.0], [0.163925, 1.878439, 2.911936], [0.163925, 1.878439, 5.823872], [0.163925, 1.878439, 8.735808], [2.797499, 2.056325, 2.911936], [2.797499, 2.056325, 5.823872], [2.797499, 2.056325, 8.735808], [0.053176, 5.965688, 0.0], [0.053176, 5.965688, 2.911936], [0.053176, 5.965688, 5.823872], [0.053176, 5.965688, 8.735808], [2.836162, 5.921722, 2.911936], [2.836162, 5.921722, 5.823872], [2.836162, 5.921722, 8.735808], [0.130848, 9.830662, 0.0], [0.130848, 9.830662, 2.911936], [0.130848, 9.830662, 5.823872], [0.130848, 9.830662, 8.735808], [2.664833, 9.999186, 2.911936], [2.664833, 9.999186, 5.823872], [2.664833, 9.999186, 8.735808], [4.303023, 0.070143, 1.455968], [4.303023, 0.070143, 4.367904], [4.303023, 0.070143, 7.27984], [1.584389, 3.829642, 1.455968], [1.584389, 3.829642, 4.367904], [1.584389, 3.829642, 7.27984], [1.584389, 3.829642, 10.191776], [4.149592, 4.006646, 1.455968], [4.149592, 4.006646, 4.367904], [4.149592, 4.006646, 7.27984], [-1.25969, 7.895209, 1.455968], [-1.25969, 7.895209, 4.367904], [-1.25969, 7.895209, 7.27984], [-1.25969, 7.895209, 10.191776], [1.298085, 8.052184, 1.455968], [1.298085, 8.052184, 4.367904], [1.298085, 8.052184, 7.27984], [1.521099, 0.006752, 1.455968], [1.521099, 0.006752, 4.367904], [1.521099, 0.006752, 7.27984], [1.521099, 0.006752, 10.191776], [2.960225, 4.025649, 0.0], [2.960225, 4.025649, 2.911936], [2.960225, 4.025649, 5.823872], [2.960225, 4.025649, 8.735808], [-0.058758, 7.851049, 2.911936], [-0.058758, 7.851049, 5.823872], [-0.058758, 7.851049, 8.735808], [1.377301, 1.873881, 1.455968], [1.377301, 1.873881, 4.367904], [1.377301, 1.873881, 7.27984], [1.480697, 10.052212, 1.455968], [1.480697, 10.052212, 4.367904], [1.480697, 10.052212, 7.27984], [1.480697, 10.052212, 10.191776], [4.361417, 1.082642, 0.0], [4.361417, 1.082642, 2.911936], [4.361417, 1.082642, 5.823872], [4.361417, 1.082642, 8.735808], [-1.487827, 10.809181, 2.911936], [-1.487827, 10.809181, 5.823872], [-1.487827, 10.809181, 8.735808], [-0.015688, 4.853231, 1.455968], [-0.015688, 4.853231, 4.367904], [-0.015688, 4.853231, 7.27984], [2.904098, 7.037479, 1.455968], [2.904098, 7.037479, 4.367904], [2.904098, 7.037479, 7.27984], [2.904098, 7.037479, 10.191776], [0.15338, 1.749455, 11.718039], [0.15338, 1.749455, 14.770566], [0.15338, 1.749455, 17.823093], [2.728299, 1.857822, 11.718039], [2.728299, 1.857822, 14.770566], [2.728299, 1.857822, 17.823093], [2.728299, 1.857822, -0.0], [0.085904, 5.69569, 11.718039], [0.085904, 5.69569, 14.770566], [0.085904, 5.69569, 17.823093], [2.79803, 6.204079, 11.718039], [2.79803, 6.204079, 14.770566], [2.79803, 6.204079, 17.823093], [2.79803, 6.204079, -0.0], [0.155635, 10.041948, 11.718039], [0.155635, 10.041948, 14.770566], [0.155635, 10.041948, 17.823093], [2.730554, 10.150314, 11.718039], [2.730554, 10.150314, 14.770566], [2.730554, 10.150314, 17.823093], [2.730554, 10.150314, -0.0], [4.316944, 0.107835, 10.191776], [4.316944, 0.107835, 13.244303], [4.316944, 0.107835, 16.29683], [4.316944, 0.107835, 19.349357], [1.409403, 3.697843, 13.244303], [1.409403, 3.697843, 16.29683], [1.409403, 3.697843, 19.349357], [4.307347, 3.949836, 10.191776], [4.307347, 3.949836, 13.244303], [4.307347, 3.949836, 16.29683], [4.307347, 3.949836, 19.349357], [-1.423413, 7.949934, 13.244303], [-1.423413, 7.949934, 16.29683], [-1.423413, 7.949934, 19.349357], [1.474531, 8.201926, 10.191776], [1.474531, 8.201926, 13.244303], [1.474531, 8.201926, 16.29683], [1.474531, 8.201926, 19.349357], [-1.433009, 11.791934, 13.244303], [-1.433009, 11.791934, 16.29683], [-1.433009, 11.791934, 19.349357], [2.915668, 4.030594, 11.718039], [2.915668, 4.030594, 14.770566], [2.915668, 4.030594, 17.823093], [-0.031733, 7.869175, 11.718039], [-0.031733, 7.869175, 14.770566], [-0.031733, 7.869175, 17.823093], [-0.031733, 7.869175, -0.0], [1.305074, 1.728429, 10.191776], [1.305074, 1.728429, 13.244303], [1.305074, 1.728429, 16.29683], [1.305074, 1.728429, 19.349357], [1.57886, 10.17134, 13.244303], [1.57886, 10.17134, 16.29683], [1.57886, 10.17134, 19.349357], [4.338338, 1.009316, 11.718039], [4.338338, 1.009316, 14.770566], [4.338338, 1.009316, 17.823093], [-1.454404, 10.890453, 11.718039], [-1.454404, 10.890453, 14.770566], [-1.454404, 10.890453, 17.823093], [-1.454404, 10.890453, -0.0], [0.005141, 4.781101, 10.191776], [0.005141, 4.781101, 13.244303], [0.005141, 4.781101, 16.29683], [0.005141, 4.781101, 19.349357], [2.878793, 7.118669, 13.244303], [2.878793, 7.118669, 16.29683], [2.878793, 7.118669, 19.349357]]}, "structure_after_relaxing_A": {"symbols": ["O", "O", "O", "O", "O", "O", "O", "O", "O", "O", "O", "O", "O", "O", "O", "O", "O", "O", "O", "O", "O", "O", "O", "O", "O", "O", "O", "O", "O", "O", "O", "O", "O", "O", "O", "O", "O", "O", "O", "O", "O", "O", "Al", "Al", "Al", "Al", "Al", "Al", "Al", "Al", "Al", "Al", "Al", "Al", "Al", "Al", "Al", "Al", "Al", "Al", "Ga", "Ga", "Ga", "Ga", "Ga", "Ga", "Ga", "Ga", "Ga", "Ga", "O", "O", "O", "O", "O", "O", "O", "O", "O", "O", "O", "O", "O", "O", "O", "O", "O", "O", "O", "O", "O", "O", "O", "O", "O", "O", "O", "O", "O", "O", "O", "O", "O", "O", "O", "O", "O", "O", "O", "O", "O", "O", "In", "In", "In", "In", "In", "In", "In", "Al", "Al", "Al", "Al", "Al", "Al", "Al", "Al", "Al", "Al", "Al", "Al", "Al", "Al", "Al", "Al", "Al", "Al", "Al", "Al", "Al"], "cell": [[5.809, 0.0, 0.0], [-2.925066, 11.899769, 0.0], [0.0, 0.0, 20.87562]], "positions": [[0.177157, 1.825021, -0.053309], [0.175283, 1.870599, 2.891287], [0.163925, 1.878439, 5.823872], [0.175972, 1.822884, 8.753538], [2.797892, 2.044297, 2.909747], [2.797499, 2.056325, 5.823872], [2.800605, 2.041068, 8.742331], [0.05992, 5.748633, -0.117399], [0.049711, 5.942454, 2.876144], [0.053176, 5.965688, 5.823872], [0.07171, 5.953697, 8.819443], [2.801728, 5.885564, 2.923368], [2.836162, 5.921722, 5.823872], [2.813532, 5.904441, 8.757431], [0.143878, 10.020407, -0.045156], [0.135213, 9.848412, 2.909894], [0.130848, 9.830662, 5.823872], [0.134555, 9.854793, 8.722226], [2.66466, 10.059159, 2.909847], [2.664833, 9.999186, 5.823872], [2.658979, 10.050382, 8.749326], [4.311522, 0.106295, 1.436239], [4.303023, 0.070143, 4.367904], [4.299937, 0.080261, 7.281882], [1.584558, 3.797259, 1.440996], [1.584389, 3.829642, 4.367904], [1.58286, 3.827933, 7.271564], [1.485258, 3.790458, 10.09332], [4.112316, 4.001198, 1.462374], [4.149592, 4.006646, 4.367904], [4.15736, 4.018988, 7.251595], [-1.375217, 7.905223, 1.642167], [-1.25969, 7.895209, 4.367904], [-1.256878, 7.870443, 7.253324], [-1.332962, 7.952553, 10.014949], [1.363502, 8.097044, 1.562151], [1.298085, 8.052184, 4.367904], [1.300934, 8.044797, 7.272563], [1.524664, -0.019625, 1.375297], [1.521099, 0.006752, 4.367904], [1.525793, -0.002767, 7.293408], [1.501402, -0.046514, 10.291251], [2.93511, 3.982748, 0.011018], [2.947435, 4.003218, 2.926729], [2.960225, 4.025649, 5.823872], [2.958126, 3.995084, 8.682093], [-0.056927, 7.863578, 2.960437], [-0.058758, 7.851049, 5.823872], [-0.045869, 7.878446, 8.676636], [1.383461, 1.837056, 1.421184], [1.377301, 1.873881, 4.367904], [1.37536, 1.854241, 7.287164], [1.527338, 10.118976, 1.426997], [1.480697, 10.052212, 4.367904], [1.482561, 10.078715, 7.290308], [1.516819, 10.118148, 10.24326], [4.361426, 1.078376, -0.050041], [4.368464, 1.082124, 2.908836], [4.361417, 1.082642, 5.823872], [4.360617, 1.074946, 8.751395], [-1.474483, 10.829692, 2.882526], [-1.487827, 10.809181, 5.823872], [-1.480669, 10.820767, 8.77689], [-0.030437, 4.783937, 1.439916], [-0.015688, 4.853231, 4.367904], [-0.011574, 4.878637, 7.307639], [2.866177, 6.970929, 1.453123], [2.904098, 7.037479, 4.367904], [2.904911, 7.022463, 7.288774], [2.888119, 7.076546, 10.173671], [0.143676, 1.809883, 11.732613], [0.15338, 1.749455, 14.770566], [0.149999, 1.797578, 17.823811], [2.7374, 1.893618, 11.718611], [2.728299, 1.857822, 14.770566], [2.732973, 1.870797, 17.822207], [2.792212, 2.023662, -0.038277], [0.052304, 5.664363, 11.737848], [0.085904, 5.69569, 14.770566], [0.03795, 5.645968, 17.838747], [2.820194, 6.193485, 11.79598], [2.79803, 6.204079, 14.770566], [2.77531, 6.178421, 17.78577], [2.808967, 5.96201, -0.117288], [0.142699, 10.016054, 11.715865], [0.155635, 10.041948, 14.770566], [0.154012, 10.025824, 17.829143], [2.724613, 10.103803, 11.725926], [2.730554, 10.150314, 14.770566], [2.730732, 10.153063, 17.814371], [2.733496, 10.110771, -0.045394], [4.304529, 0.090319, 10.222053], [4.317319, 0.099988, 13.242837], [4.316944, 0.107835, 16.29683], [4.320938, 0.113224, 19.33858], [1.431217, 3.703022, 13.233074], [1.409403, 3.697843, 16.29683], [1.485677, 3.743479, 19.451775], [4.257467, 4.01234, 10.019408], [4.309796, 3.920837, 13.237539], [4.307347, 3.949836, 16.29683], [4.211005, 3.95832, 19.525424], [-1.423668, 7.984483, 13.231748], [-1.423413, 7.949934, 16.29683], [-1.482848, 7.934445, 19.346913], [1.353658, 8.129868, 10.094084], [1.452785, 8.199829, 13.232241], [1.474531, 8.201926, 16.29683], [1.461597, 8.157538, 19.353611], [-1.438618, 11.803847, 13.253082], [-1.433009, 11.791934, 16.29683], [-1.422881, 11.829655, 19.313535], [2.960991, 4.058783, 11.663737], [2.915668, 4.030594, 14.770566], [2.938038, 4.036746, 17.86712], [-0.067191, 7.821545, 11.671625], [-0.031733, 7.869175, 14.770566], [-0.046746, 7.832499, 17.843253], [-0.095151, 7.848914, 0.009947], [1.340707, 1.80692, 10.239794], [1.31169, 1.754699, 13.254479], [1.305074, 1.728429, 16.29683], [1.345744, 1.785243, 19.328721], [1.565155, 10.153032, 13.253099], [1.57886, 10.17134, 16.29683], [1.567951, 10.148682, 19.320875], [4.342698, 1.023537, 11.732939], [4.338338, 1.009316, 14.770566], [4.346832, 1.018742, 17.817065], [-1.466972, 10.873536, 11.755316], [-1.454404, 10.890453, 14.770566], [-1.450703, 10.884792, 17.812863], [-1.464736, 10.888324, -0.075397], [0.002994, 4.817077, 10.177721], [0.008769, 4.75713, 13.256543], [0.005141, 4.781101, 16.29683], [-0.024598, 4.712227, 19.357524], [2.877091, 7.146069, 13.27311], [2.878793, 7.118669, 16.29683], [2.84718, 7.033744, 19.336634]]}}, "run_times": ["r²SCAN relaxation of a strained layer in the DFT code, 2 runs (20 atoms): 20 to 55 s each on 16 vCPUs (AMD EPYC).", "r²SCAN bands and permittivity of a strained layer in the DFT code, 2 runs (20 atoms): 238 to 262 s each on 16 vCPUs (AMD EPYC).", "r²SCAN, HSE06, dielectric-dependent hybrid and spin–orbit levels of a strained layer in the DFT code, 2 runs (20 atoms): 62 to 74 s each on 16 vCPUs (AMD EPYC).", "r²SCAN relaxation of the superlattice (140 atoms): 71 s on 16 vCPUs (AMD EPYC)."]}